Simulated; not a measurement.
{"formula": "Ba2AuSi3", "space_group": "Fmmm", "property": "plasma frequency and Fermi velocity", "method": {"name": "r²SCAN", "program": "The DFT code and BoltzTraP2 26.3.1", "known_error": "In our tests on 28 metals, its plasma frequencies missed the measured ones by 13% in the median and were mostly too high, most of all in the magnets Fe and FeSn, at 1.7 and 2.6 times the measured."}, "notes": ["BoltzTraP2 interpolated the bands from 320 irreducible k-points. The sums over the Fermi surface are at 300 K, without spin–orbit coupling. The plasma frequency is Drude's, unscreened. All electrons are taken to have one mean free path λ, which isn't calculated. Correlations that make electrons heavier are left out."], "caution": "Some of these results are doubtful; see the notes after them.", "values": {"plasma_frequency_eV": 1.19, "rms_fermi_velocity_1e5_m_per_s": 3.1, "resistivity_times_mean_free_path_1e-16_ohm_m2": 114, "lowest_plasma_frequency_eV": 0.95, "highest_plasma_frequency_eV": 1.44, "resistivity_times_mean_free_path_along_best_axis_1e-16_ohm_m2": 86.9, "resistivity_times_mean_free_path_along_worst_axis_1e-16_ohm_m2": 151}, "structure": {"cell": {"a": 8.505, "b": 10.062, "c": 14.71}, "sites": [["Ba", "8f", 0.25, 0.25, 0.25], ["Ba", "8h", 0, 0.2468, 0], ["Au", "8i", 0, 0, 0.3336], ["Si", "8i", 0, 0, 0.1621], ["Si", "16n", 0.2448, 0, 0.0812]], "relaxed_in": "r²SCAN", "starting_structure": "a calculated one from the Open Quantum Materials Database"}, "ground_state": {"method": "r²SCAN", "program": "dft", "energy_above_hull_meV_per_atom": 0, "magnetic_order": "none"}, "notes_on_the_results": {"notes": ["The plasma frequency is 1.44 eV along a, 1.13 along b and 0.95 along c, with a root mean square of 1.19. On their own k-mesh, these sums have 0.15 states per eV and atom at the Fermi level.", "The resistivity times λ is 86.9 × 10⁻¹⁶ Ω m² along a, 122 along b and 151 along c, with a harmonic mean of 114.", "In this method it has few carriers, whose number rests on a slight overlap of the bands, so these figures are only rough."]}, "run_times": {"this_property": ["r²SCAN single point with band energies, 5 runs (12 atoms, 144 k-points): from 12 s (bands at 48 k-points) to 31 s (bands at 320 k-points) on 16 vCPUs (AMD EPYC), summing to 93 s.", "BoltzTraP2, band interpolation and Boltzmann transport, 3 runs (12 atoms, 5 bands): from 2 s (48 irreducible k-points) to 2 s (320 irreducible k-points) on 4 vCPUs (Intel Xeon), summing to 6 s.", "Together these used 25 vCPU-minutes."]}}